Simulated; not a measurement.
{"formula": "Zn2FeNpO6", "space_group": "P-1", "property": "refractive index and optical absorption", "method": {"name": "r²SCAN+U by independent particles, moved to HSE06's gap, without excitons, local fields, phonons or spin–orbit coupling", "program": "dft", "known_error": "We have no test on magnets, and in our tests on 54 other crystals with direct gaps over 1.2 eV, it missed the refractive index measured below the gap by 3% on average."}, "notes": ["Spin–orbit coupling, which is left out, splits a partly filled f shell, and may change the gap and this spectrum markedly.", "The onsets share the error of HSE06's gap. We have no test on such magnets, and in our tests on four magnetic dioxides of actinides HSE06 missed the measured gap by 0.3 eV on average.", "Coordinates of k are in the reciprocal axes of the conventional cell.", "The remaining notes are on the crystal's structure and ground state.", "A partly filled 5f shell has several states in r²SCAN, and a calculation can end in one that is up to 0.1 eV per atom above the lowest, with another gap and another ranking of the magnetic orders.", "The ground state's moments on neptunium are the spins alone, without the orbital moments that spin–orbit coupling brings. The real moments on neptunium, and their order, may be quite different, or they may vanish.", "r²SCAN puts the filled 5f levels of neptunium too high and the empty ones too low, so the real gap may be much wider than r²SCAN's, as it was by 1.5 to 2 eV in our tests of three dioxides.", "r²SCAN+U can choose the wrong magnetic order, or give one to a crystal that really has none."], "caution": "Some of these results are doubtful; see the notes after them.", "structure": {"cell": {"a": 5.245, "b": 5.312, "c": 5.714, "alpha": 90.58, "beta": 116.77, "gamma": 119.2}, "sites": [["Zn", "2i", 0.4346, 0.7194, 0.1394], ["Fe", "1a", 0, 0, 0], ["Np", "1g", 0, 0.5, 0.5], ["O", "2i", 0.1317, 0.7273, 0.2438], ["O", "2i", 0.1578, 0.8902, 0.7711], ["O", "2i", 0.4878, 0.599, 0.7654]], "relaxed_in": "r²SCAN+U (U = 2.5 eV on Fe)", "starting_structure": "a calculated one from the Alexandria database"}, "values": {"refractive_index_at_long_wavelengths": 2.19, "electronic_permittivity": 4.81, "refractive_index_at_589_nm": 2.28, "refractive_index_at_589_nm_by_polarisation": {"at 25° from b": 2.22, "at 50° from a": 2.27, "at 30° from c": 2.36}, "birefringence_at_long_wavelengths": 0.118, "birefringence_at_589_nm": 0.142, "abbe_number": null, "onset_of_direct_absorption_at_1_per_μm_eV": 3.23, "onset_above_band_gap_eV": 1.39, "onset_of_direct_absorption_at_10_per_μm_eV": 3.35, "direct_absorption_at_589_nm_per_μm": 0, "efficiency_of_an_ideal_solar_cell_0.5_μm_thick_by_direct_absorption_percent": 1.2}, "ground_state": {"method": "r²SCAN+U", "program": "dft", "energy_above_hull_meV_per_atom": 104, "magnetic_order": "ferromagnetic"}, "notes_on_the_results": {"notes": ["Every transition is moved up by 2.18 eV, which makes the least direct gap 3.23 eV, as in HSE06. The band gap in HSE06 is 1.84 eV, and without a phonon or the flip of a spin nothing is absorbed between the two.", "The transition across r²SCAN+U's least direct gap, at the zone-boundary point k = (0.5, 0, 0), is weak: its Kane energy 2|p|²/m is 0.05 eV, as a mean over polarisations. No transition at that point up to 3.0 eV higher has a mean Kane energy of 1 eV.", "The polarisations' onsets lie close together: their spread, from where one reaches 1 per μm to where all do, is 0.07 eV.", "Up to 10 eV, the mean ε₂, smoothed by 0.1 eV, has 5 peaks, of which the lowest in energy and the most prominent are 1.7 at 3.5 eV, 3.8 at 4.6 eV, 4.7 at 5.4 eV and 4.4 at 6.6 eV.", "The mean index rises by 0.0795 from 656 to 486 nm, for an Abbe number of 16.1, which doesn't count, since with the flip of a spin the crystal could absorb some of that light across its band gap.", "Sunlight (AM1.5G) offers 18.7 mA/cm² above the band gap of 1.84 eV, of which a film 500 nm thick on a mirror, with no reflection at its front, absorbs 0.9 by direct transitions. With only the radiative loss of a perfect absorber with that gap, a film's efficiency would be 1.2%. That is as uncertain as the absorption near the edge.", "The shift exceeds the gap that it corrects, so the strength of the absorption near the edge is uncertain. Where that absorption is strong, the index is uncertain too, even at long wavelengths. In a magnet one shift for all transitions is crude, and those within an ion's own shell, which colour many such crystals, are missing. With Np, spin–orbit coupling could lower the edge by anything from almost nothing to about 1.2 eV, and no value from this spectrum is corrected for that. If p, d or f levels of Np form a band edge, spin–orbit coupling mixes them, which can brighten a weak or forbidden transition, though not one that parity forbids. r²SCAN+U misplaces the f levels of Np, so the transitions from or to them are unreliable.", "HSE06's run for the gap ends with other moments than the ground state's: the net moment per formula unit goes from 5.00 to 7.00 μB."]}, "run_times": {"this_property": ["HSE06 single point with band energies, 2 runs (10 atoms, 60 k-points, bands at 6 k-points, spin-polarised): 4.3 to 4.8 min each on 16 vCPUs (Intel Xeon).", "PBEsol+U single point, 2 runs (10 atoms, 3×3×3 k-mesh, spin-polarised): 9 to 21 s each on 4 vCPUs (Intel Xeon).", "PBEsol+U search for the lowest filling of the orbitals (10 atoms, 3×3×3 k-mesh, spin-polarised, light settings): 50 s on 4 vCPUs (Intel Xeon).", "r²SCAN+U single point with independent-particle optics, 2 runs (10 atoms, 392 k-points, spin-polarised): 69 s (1 k-point for the optics, 31 empty bands) and 16 min (45 empty bands, k·p interpolation between the k-points) on 16 vCPUs (Intel Xeon).", "Together these used 7.0 vCPU-hours."]}}